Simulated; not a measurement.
{"formula": "BaCu2ZrS4", "space_group": "I222", "property": "band gap", "method": {"name": "HSE06, without phonons or spin–orbit coupling, but for the values that name the coupling", "program": "dft", "known_error": "In our tests on nine compounds of Cu with an early transition metal, HSE06 was usually too wide, by 0.3 eV on average, and in two such oxides of Ag it was within 0.25."}, "notes": ["HSE06's band edges were sought on its k-mesh, at points where the ground state's bands lie at or near their edges, and where its own levels pointed to a narrower gap. So a place that symmetry doesn't fix is usually taken from those bands, and is only rough.", "Coordinates of k are in the reciprocal axes of the conventional cell."], "structure": {"cell": {"a": 6.176, "b": 7.505, "c": 8.335}, "sites": [["Ba", "2a", 0, 0, 0], ["Cu", "4j", 0, 0.5, 0.1497], ["Zr", "2c", 0, 0, 0.5], ["S", "8k", 0.2252, 0.1794, 0.3236]], "relaxed_in": "r²SCAN", "starting_structure": "a calculated one from the Alexandria database"}, "values": {"band_gap_eV": 2.13, "gap_type": "indirect", "valence_top_at": "zone-boundary point k = (0, 0, 1)", "conduction_bottom_at": "near k = (0.69, 0, 0)", "least_direct_gap_eV": 2.33, "least_direct_gap_at": "near k = (0.2, 0, 1)", "band_gap_with_spin_orbit_eV": 2.11}, "ground_state": {"method": "r²SCAN", "program": "dft", "energy_above_hull_meV_per_atom": 93, "band_gap_eV": 1.44, "magnetic_order": "none"}, "notes_on_the_results": {"notes": ["The gap with spin–orbit coupling is HSE06's, less the 0.02 eV that the coupling takes from the gap in r²SCAN on this structure."]}, "run_times": {"this_property": ["HSE06 single point with band energies (8 atoms, 5×5×5 k-mesh, bands at 7 k-points): 48 s on 16 vCPUs (AMD EPYC).", "r²SCAN+SOC single point with band energies (8 atoms, 45 k-points, with a search for the band edges over many further k-points): 39 s on 16 vCPUs (AMD EPYC).", "Together these used 23 vCPU-minutes.", "Of these, the runs added for a study of the band edges with spin–orbit coupling (methods run: r²SCAN+SOC) used 10 vCPU-minutes.", "A calculation may also rest on runs that weren't added for it."]}}